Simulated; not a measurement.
{"film": "amorphous La₂O₃", "guest": "Mg", "method": "Plane-wave PAW DFT in our DFT code, at Γ, in fixed periodic cells with one added atom of the guest. Many starts were proposed by a learned potential, and r²SCAN found every structure here, with a cutoff of 330 eV, coarse grids and a held total spin. Energies are single points at those structures, with a free spin and the program's search for lower electronic states, in r²SCAN, r²SCAN+rVV10 and PBEsol at 570 eV, and in HSE06 and DD-PBE0 at 510 eV. (The cutoffs are smooth, and the program's warnings quote their upper ends, 10% higher.) Another method may prefer another site, spin or path than r²SCAN's. DD-PBE0 is PBE0 with 1/ε∞ of exact exchange, here 0.24. A full shell with a wide gap was tested for a magnetic state only in r²SCAN. There is no spin–orbit coupling, and no thermal or zero-point term. A cell's highest filled and lowest empty Kohn–Sham levels are given where they lie at the guest, shifted for its images, which can put them outside the gap.", "cells": "The film is modelled by 6 periodic cells, with no surface, which were chosen from 9 for a low energy and a wide gap. First the learned potential PET-MAD-S 1.6 quenched them from the melt at a median rate of about 400 K/ps, with springs to keep hot anions from pairing. r²SCAN, in an earlier build of our DFT code, then aged each by keeping whichever of over 100 local disturbances lowered it, and r²SCAN+rVV10 relaxed it to zero stress. This record uses 2 of them. Cell 2 is left out, as its film partly crystallised during the searches.", "check_against_measurements": "We found no measured energy of solution or charge level to check these against. Ten ions' bonds in silica, two silicate glasses and As₂Se₃ were a mean of 3.7% from those in X-ray absorption, and mostly too long, which missed our mark of 3%. The measured ions have compensating charges nearby, which these lack, and six are in a glass of another composition.", "known_errors": "Cells scatter by a median 0.14 eV, and in 10 trials another seed's first search moved the stablest energy by a mean of 0.15 eV (each about 6% of a typical one), and at worst by 0.65 eV. In cells four times as large, 9 energies at charge +1 moved by a mean of 0.02 eV (about 1%), 16 at +2 by 0.10 eV (2%), and 10 at higher charges by 0.25 eV (5%), and at worst by 0.53 eV. About a tenth of charged sites have a potential that is centred away from the guest, and can be further off. VASP's r²SCAN, at the same structures, differed from 21 energies of solution by a mean of 0.04 eV (1.5%). A search twice as hard found a site over 0.1 eV lower for 16 of 81 charges, and ended that much higher for 3. Real films have rarer and deeper sites, and other defects, than a few small cells do, and their density may differ.", "film_alone": {"atoms_in_a_cell": {"La": 42, "O": 63}, "density_g_per_cm3": 6.2, "r²SCAN_permittivity_at_Γ_as_a_median_of_three_cells": {"static": 26.45, "optical": 4.24}, "gap_at_Γ_eV": {"r²SCAN": 3.77, "r²SCAN+rVV10": 3.68, "PBEsol": 3.3, "HSE06": 4.79, "DD-PBE0": 5.44}}, "definitions": "An energy of solution is that of moving one atom from its own crystal (hcp Mg, relaxed in each semilocal method on a dense mesh), or from the vacuum, to the lowest site found in a cell. Any electrons go to or from the middle of that method's gap. A real contact sets another Fermi level, and each eV higher adds the charge × 1 eV, so a negative energy needn't mean that the metal dissolves. A charge is the whole cell's, and needn't be the guest's oxidation state. Its images are corrected by Kumagai and Oba's scheme. Charges from 0 to +2 were tried. A learned potential relaxed over 100 starts in a cell, in its voids and its bonds, and at each charge r²SCAN relaxed the lowest few and some others. In cell 1 r²SCAN also started from low sites found there for Zn, Pt and Rh. In cell 2 r²SCAN also started from low sites found there for Ir, Ge and Pt. In cell 3 r²SCAN also started from low sites found there for Mo, Pt and Cu. The guest replaces no atom, so a slow reaction with the film could end lower. A charge has values only if r²SCAN leaves no loose electron, hole or spin in the film in at least half of the cells, though the film's own bonds may take up or give a pair of electrons. A level under 0 or over the gap lies in a band. Two of the film's atoms count as bonded up to 0.33 Å over their covalent radii's sum, unless both are Si, Ge, B or P and they share two or more N, O or C neighbours. A bond is listed as broken or made only if their distance also changes by over 0.5 Å, and a metal's contacts with metals, Si or Ge aren't listed.", "methods_agree_on": {"the_sign_from_its_crystal": true, "the_sign_from_the_free_atom": true}, "doubts": ["Some of these results are doubtful; see the notes after them."], "notes_on_the_results": {"doubts": ["At charge +2 in cell 1, the film ends 0.41 eV lower in r²SCAN once the guest is taken out again, and that gain isn't counted."]}, "run_times": ["the guest's starting places, by geometry alone, 2 runs: 7 s each on 4 vCPUs (AMD EPYC).", "relaxations with a learned potential, and not DFT, 12 runs (106 atoms): 6 to 17 s each on one shared H100.", "relaxations at each charge, in r²SCAN at the searches' cutoff, in our DFT code, 2 runs (106 atoms): 1,686 to 1,854 s each on 8 vCPUs (AMD EPYC).", "relaxations at each charge, in r²SCAN at the searches' cutoff, in our DFT code, 3 runs (106 atoms): 3 to 838 s each on 4 vCPUs (AMD EPYC, Intel Xeon).", "single points in r²SCAN, then r²SCAN+rVV10, then PBEsol, with the search for lower states, in our DFT code, 4 runs (105 to 106 atoms): 85 to 271 s each on 8 vCPUs (AMD EPYC, Intel Xeon).", "single points in HSE06, then DD-PBE0, with the search for lower states, in our DFT code, 2 runs (105 atoms): 14 to 15 s each on one H200.", "relaxations of the film with the guest taken out, in r²SCAN at the searches' cutoff, in our DFT code, 2 runs (105 atoms): 365 to 665 s each on 4 vCPUs (Intel Xeon).", "single points in r²SCAN, with the search for lower states, in our DFT code (105 atoms): 96 s on 8 vCPUs (AMD EPYC).", "single points in HSE06, then DD-PBE0, with the search for lower states, in our DFT code, 2 runs (106 atoms): 18 s each on one H100.", "the free atom in r²SCAN, in our DFT code (1 atoms): 39 s on 8 vCPUs (AMD EPYC).", "the free atom in r²SCAN+rVV10, in our DFT code (1 atoms): 51 s on 8 vCPUs (AMD EPYC).", "the free atom in PBEsol, in our DFT code (1 atoms): 7 s on 8 vCPUs (AMD EPYC).", "the free atom in HSE06, in our DFT code (1 atoms): 27 s on 8 vCPUs (AMD EPYC).", "the free atom in DD-PBE0, in our DFT code (1 atoms): 25 s on 8 vCPUs (AMD EPYC).", "the guest's own crystal, relaxed in r²SCAN, in our DFT code (2 atoms): 18 s on 8 vCPUs (AMD EPYC).", "the guest's own crystal, relaxed in r²SCAN+rVV10, in our DFT code (2 atoms): 13 s on 8 vCPUs (AMD EPYC).", "the guest's own crystal, relaxed in PBEsol, in our DFT code (2 atoms): 9 s on 8 vCPUs (AMD EPYC)."]}